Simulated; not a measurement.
{"formula": "Sr5Ge3", "space_group": "I4/mcm", "property": "Seebeck coefficient against doping and temperature", "of": {"carriers": "holes"}, "method": {"name": "Boltzmann equation at a constant relaxation time, on r²SCAN's bands with spin–orbit coupling", "program": "The DFT code and BoltzTraP2 26.3.1", "known_error": "In our tests on six undoped semimetals at 300 K, it had the wrong sign in four, and missed the measured coefficients by 9 to 177 μV/K. In later tests with the DFT code on ScAs and WSi₂, whose bands overlap by over 1 eV, it had the right signs, and missed their small coefficients by up to 7 μV/K. Our only test on a doped crystal whose bands overlap by over 0.1 eV in r²SCAN was Cu₃SbSe₄, which is really a semiconductor, and there it missed measured coefficients by up to 340 μV/K."}, "notes": ["BoltzTraP2 interpolated the bands from 408 k-points that symmetry leaves distinct, and misses further points near the edges by about 1 meV.", "Each mass is that of one parabolic band with as many holes and the same conductivity or Seebeck coefficient. Those are of the holes alone, and count the undoped crystal's own among them.", "The values without an axis are for grains of all orientations side by side.", "While one sign of carrier conducts, the coefficient depends on how the relaxation time changes with energy, and not on its length. The second set of values has scattering in proportion to the density of states, which in doped crystals missed measurements by more, nearly always falling short, and sometimes had the wrong sign. Among undoped semimetals it had the measured sign in CoSi, NbP, NbAs, TaAs and ScAs, but on r²SCAN's bands not in Fe₂VAl.", "Doping only moves the Fermi level in the static crystal's bands, which is crude at 10²¹ per cm³. Phonon drag and polarons are left out, and whether the crystal can be so doped or so heated isn't calculated."], "caution": "Some of these results are doubtful; see the notes after them.", "values": {"net_doping_per_cm3": [1e+18, 1e+19, 1e+20, 1e+21], "seebeck_coefficient_microvolt_per_K": {"300 K": [17, 17, 19, 13], "600 K": [8, 8, 12, 21], "900 K": [-10, -9, -6, 14]}, "seebeck_coefficient_with_scattering_by_density_of_states_microvolt_per_K": {"300 K": [-1, 0, 9, -13], "600 K": [-34, -34, -30, -26], "900 K": [-54, -54, -53, -51]}, "seebeck_coefficient_by_axis_microvolt_per_K": {"a": {"300 K": [21, 21, 23, 13], "600 K": [12, 12, 16, 17], "900 K": [-6, -6, -3, 10]}, "c": {"300 K": [-21, -20, -17, 13], "600 K": [-33, -32, -26, 56], "900 K": [-34, -33, -27, 42]}}, "conductivity_over_relaxation_time_1e18_per_ohm_m_s": {"300 K": [27, 27, 28, 37], "600 K": [29, 29, 29, 34], "900 K": [32, 32, 32, 34]}, "conductivity_over_relaxation_time_by_axis_1e18_per_ohm_m_s": {"a": {"300 K": [36, 36, 38, 52], "600 K": [39, 39, 40, 47], "900 K": [43, 43, 43, 45]}, "c": {"300 K": [7.5, 7.5, 7.3, 6.4], "600 K": [9.0, 8.9, 8.7, 8.8], "900 K": [11, 11, 11, 11]}}, "undoped_seebeck_coefficient_microvolt_per_K": {"300 K": 17, "600 K": 7, "900 K": -10}, "undoped_seebeck_coefficient_with_scattering_by_density_of_states_microvolt_per_K": {"300 K": -1, "600 K": -34, "900 K": -54}, "undoped_seebeck_coefficient_by_axis_microvolt_per_K": {"a": {"300 K": 21, "600 K": 12, "900 K": -6}, "c": {"300 K": -21, "600 K": -33, "900 K": -34}}, "undoped_conductivity_over_relaxation_time_1e18_per_ohm_m_s": {"300 K": 27, "600 K": 29, "900 K": 32}, "undoped_conductivity_over_relaxation_time_by_axis_1e18_per_ohm_m_s": {"a": {"300 K": 36, "600 K": 39, "900 K": 43}, "c": {"300 K": 7.5, "600 K": 9.0, "900 K": 11}}, "undoped_carriers_of_each_sign_per_cm3": {"300 K": 3e+20, "600 K": 3.9e+20, "900 K": 5.3e+20}, "fermi_level_below_the_valence_band_top_eV": {"300 K": [0.07, 0.07, 0.08, 0.19], "600 K": [0.06, 0.06, 0.07, 0.16], "900 K": [0.04, 0.04, 0.05, 0.14]}, "conductivity_mass_in_electron_masses": {"300 K": [0.66, 0.66, 0.67, 0.92], "600 K": [0.84, 0.84, 0.86, 1.2], "900 K": [1.2, 1.2, 1.2, 1.6]}, "seebeck_mass_in_electron_masses": {"300 K": [1.6, 1.6, 1.6, 0.95], "600 K": [1.4, 1.4, 1.4, 1.1], "900 K": [1.4, 1.4, 1.4, 1.3]}, "highest_power_factor_over_relaxation_time_1e10_W_per_m_K2_s": {"300 K": 1.4, "600 K": 1.5, "900 K": 0.63}, "doping_at_that_power_factor_per_cm3": {"300 K": 5e+20, "600 K": 8e+20, "900 K": 1e+21}, "seebeck_coefficient_at_that_power_factor_microvolt_per_K": {"300 K": 21, "600 K": 21, "900 K": 14}, "overlap_of_these_bands_eV": 0.27}, "structure": {"cell": {"a": 8.159, "c": 15.805}, "sites": [["Sr", "4c", 0, 0, 0], ["Sr", "16l", 0.1797, 0.6797, 0.1393], ["Ge", "4a", 0, 0, 0.25], ["Ge", "8h", 0.387, 0.887, 0]], "relaxed_in": "r²SCAN", "starting_structure": "a measured one from the Crystallography Open Database"}, "ground_state": {"method": "r²SCAN", "program": "dft", "energy_above_hull_meV_per_atom": 7, "magnetic_order": "none"}, "notes_on_the_results": {"notes": ["The undoped crystal's own electrons and holes change the coefficient by 10 μV/K or more up to 10²¹ per cm³ at 300 K, up to 10²¹ at 600 K and up to 10²¹ at 900 K, and the second set's often at heavier doping and lower temperature too. Those values, of which some even have their sign reversed, hang on the overlap, and on giving electrons and holes the same relaxation time. r²SCAN can close a real gap. HSE06 gives these bands no gap.", "The bands have an overlap of 0.27 eV, against an overlap of 0.28 eV without spin–orbit coupling. A narrow gap or an overlap can change much with the method, and these results with it.", "Within 0.3 eV of their top, the valence bands have maxima at the zone-boundary point k = (0.5, 0.5, 0) (one valley), at the zone-boundary point k = (0.5, 0.5, 0.5) (one valley, 0.01 eV lower) and at a point near k = (0.25, 0.25, 0) (4 valleys, 0.30 eV lower). Here k is in the reciprocal axes of the conventional cell. Valleys with a barrier of under 15 meV between them count as one.", "If the real crystal has a gap, even HSE06 may leave it too narrow or closed, since the structure was relaxed without one, which can move the bonds that set it.", "The undoped values hang on the overlap, and the coefficient above all on the assumption that electrons and holes have the same relaxation time. At 300 and 600 K the two sets disagree even in its sign, so the bands alone don't settle it.", "The highest power factor is sought among the dopings of 10¹⁷ to 10²¹ per cm³ that give the coefficient the carriers' own sign, and leave the Fermi level within 0.5 eV of the overlap. At 900 K it is still rising at one of those limits. At 300, 600 and 900 K its coefficient is under 100 μV/K in size, so the carriers' own conduction of heat would leave a poor thermoelectric."]}, "run_times": {"this_property": ["r²SCAN+SOC single point with band energies, 5 runs (16 atoms, 5×5×5 k-mesh): from 32 s (bands at 12 k-points) to 2.7 min (bands at 129 k-points) on 16 vCPUs (AMD EPYC), summing to 8.6 min.", "BoltzTraP2, band interpolation and Boltzmann transport (16 atoms, 16 bands, 408 irreducible k-points): 6 s on 4 vCPUs (AMD EPYC).", "BoltzTraP2, band interpolation and search for valleys (16 atoms, 16 bands, 408 irreducible k-points): 5 s on 4 vCPUs (AMD EPYC).", "Together these used 2.3 vCPU-hours."]}}